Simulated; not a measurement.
{"formula": "HgCdTe2", "space_group": "Pnma", "property": "spin–orbit splittings at the band edges", "method": {"name": "r²SCAN with spin–orbit coupling", "program": "dft", "known_error": "In our tests on 11 semiconductors with no atom heavier than tellurium, r²SCAN's split-off energies were typically 5% under the measured ones (in Carrier and Wei, arXiv:cond-mat/0403409), while its gaps are usually too narrow, and its spin splittings have had only one test against measurement (Sakano et al., arXiv:1205.3005)."}, "notes": ["The bands, and so the gap, were made self-consistent with spin–orbit coupling, with no atom moved.", "The crystal has an inversion, which with time reversal keeps every level twofold, so no band's spins are split.", "The remaining notes are on the crystal's structure and ground state.", "Without spin–orbit coupling, a narrow gap in r²SCAN+rVV10 of a compound of Sb, Te, Hg or Tl can be too wide as well as too narrow.", "With spin–orbit coupling a gap in r²SCAN+rVV10 is usually too narrow, so it needn't be nearer the real one than the gap without."], "caution": "The crystal's structure or ground state is in some doubt; see the notes after the results.", "structure": {"cell": {"a": 11.419, "b": 4.554, "c": 12.322}, "sites": [["Hg", "4c", 0.1247, 0.25, 0.1047], ["Cd", "4c", 0.045, 0.25, 0.6333], ["Te", "4c", 0.3547, 0.25, 0.0361], ["Te", "4c", 0.5066, 0.25, 0.6458]], "relaxed_in": "r²SCAN+rVV10", "starting_structure": "a calculated one from the Alexandria database"}, "values": {"r²SCAN_gap_without_the_coupling_eV": 0.84, "r²SCAN_gap_with_the_coupling_eV": 0.73, "valence_top_at": "Γ", "conduction_bottom_at": "Γ", "valence_spin_splitting_meV": 0, "valence_spin_splitting_coefficient_α_eV_Å": 0, "conduction_spin_splitting_meV": 0, "conduction_spin_splitting_coefficient_α_eV_Å": 0}, "ground_state": {"method": "r²SCAN+rVV10", "program": "dft", "energy_above_hull_meV_per_atom": 126, "magnetic_order": "none"}, "notes_on_the_results": {"notes": ["Without the coupling, neither edge is a threefold level that lies clear of the other bands, so no split-off energy is given.", "The remaining notes are on the crystal's structure and ground state.", "Another structure of this formula, one from the Materials Project in space group R3m, lies 122 meV per atom below the crystal.", "The ground state's band edges weren't searched for again with spin–orbit coupling, so its gap with that may be too wide."]}, "run_times": {"this_property": ["r²SCAN single point, 2 runs (16 atoms): 31 s (20 k-points) and 67 s (72 k-points) on 4 vCPUs (AMD EPYC).", "r²SCAN single point with band energies (16 atoms, 40 k-points, bands at 48 k-points): 25 s on 16 vCPUs (AMD EPYC).", "r²SCAN single point with band energies (16 atoms, 40 k-points, bands at 4 k-points): 25 s on 4 vCPUs (AMD EPYC).", "r²SCAN+SOC single point with band energies (16 atoms, 24 k-points, with a search for the band edges over many further k-points): 37 s on 16 vCPUs (AMD EPYC).", "Together these used 25 vCPU-minutes."]}}